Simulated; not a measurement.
{"material": "amorphous Sb₂₄Ge₁₄Te₆₂", "nominal_atomic_percent": {"Ge": 14.0, "Sb": 24.0, "Te": 62.0}, "how_its_cells_were_made": "A learned potential (a NEP) cooled 6 melts of about 100 atoms (starting temperature 1200 K) at 0.7 to 6.3 K/ps, under 0.3 GPa, and another, PET-MAD, annealed them. VASP, in r²SCAN+rVV10 without spin, then relaxed each glass's atoms and volume at 0 K. The melts were cooled under a load, which was chosen to bring six trial glasses near their measured densities. So fast a quench leaves more disorder than a real glass has, and the composition may really crystallise or unmix.", "cell": "Number 3 of 6. One cell's values scatter about the glass's.", "atoms_in_the_cell": {"Ge": 14, "Sb": 24, "Te": 62}, "structure": {"method": "A learned potential's quench, last relaxed in r²SCAN+rVV10 by our DFT code.", "cubic_cell_side_angstrom": 15.086, "positions_angstrom": {"Ge": [[14.07, 4.54, 8.98], [11.01, 10.67, 6.0], [6.32, 2.47, 1.37], [2.88, 12.15, 3.49], [3.4, 10.35, 6.95], [11.92, 7.38, 15.0], [14.97, 9.86, 4.63], [4.63, 8.42, 9.48], [3.5, 8.16, 3.93], [5.74, 5.65, 11.82], [1.33, 2.15, 7.46], [8.13, 3.47, 8.82], [12.18, 4.21, 12.89], [8.17, 8.9, 3.35]], "Sb": [[10.29, 10.76, 0.42], [14.58, 2.22, 10.57], [12.09, 7.59, 3.55], [5.8, 6.13, 6.58], [14.73, 7.06, 12.4], [3.94, 5.75, 0.64], [5.09, 0.77, 9.99], [2.94, 11.87, 11.37], [10.54, 9.79, 9.96], [3.72, 9.06, 13.39], [1.47, 15.07, 0.51], [3.12, 3.49, 4.22], [7.94, 14.11, 1.76], [7.77, 2.33, 12.79], [7.17, 13.04, 5.61], [10.68, 2.49, 8.7], [13.09, 14.4, 1.82], [8.78, 12.53, 12.33], [14.14, 11.17, 9.09], [12.81, 3.67, 1.85], [0.05, 14.52, 11.89], [8.53, 5.08, 2.66], [10.81, 13.75, 8.98], [11.15, 14.66, 4.97]], "Te": [[0.48, 2.8, 3.24], [5.91, 2.48, 7.86], [4.88, 13.71, 8.02], [9.44, 7.84, 1.06], [6.16, 12.35, 13.48], [3.16, 1.04, 5.99], [11.55, 4.77, 4.14], [12.23, 12.31, 11.03], [8.52, 7.79, 9.28], [14.04, 6.22, 1.03], [14.31, 0.52, 7.85], [6.29, 6.74, 3.61], [3.75, 2.39, 1.72], [9.31, 12.11, 3.87], [9.83, 8.07, 5.3], [12.97, 9.8, 14.98], [6.67, 8.8, 7.49], [0.67, 12.4, 0.26], [8.88, 0.22, 6.49], [0.13, 0.02, 3.64], [14.35, 7.41, 5.29], [1.61, 9.77, 2.68], [0.15, 4.32, 6.62], [10.68, 3.92, 15.02], [2.13, 9.43, 10.15], [5.03, 2.99, 12.5], [11.55, 5.19, 8.61], [14.82, 3.94, 12.95], [8.29, 4.79, 11.12], [3.43, 12.43, 0.76], [5.03, 8.38, 0.74], [12.47, 9.02, 7.97], [8.96, 11.65, 8.52], [9.2, 9.8, 13.13], [2.47, 0.28, 12.89], [7.83, 0.35, 10.68], [6.03, 8.79, 11.74], [12.66, 12.82, 7.04], [1.46, 13.54, 9.58], [7.11, 4.65, 0.14], [6.94, 11.6, 0.95], [0.34, 6.6, 9.7], [11.68, 6.77, 12.28], [4.55, 5.75, 9.4], [14.84, 9.96, 11.95], [4.93, 10.68, 4.55], [12.73, 10.85, 3.78], [10.92, 1.07, 2.49], [8.41, 5.03, 6.72], [12.65, 1.9, 6.03], [2.21, 2.73, 9.83], [0.97, 11.52, 6.3], [5.47, 11.89, 10.06], [2.68, 7.77, 6.47], [6.32, 0.38, 14.85], [11.33, 2.13, 11.53], [7.58, 2.56, 3.63], [10.16, 13.68, 14.5], [2.68, 6.41, 13.15], [13.89, 0.98, 14.8], [5.66, 14.5, 3.73], [1.98, 6.02, 2.71]]}}, "density": {"method": "The volume that VASP's r²SCAN+rVV10 gave after the learned potential's quench.", "known_error": "It was about 4% under the measured density in 32 chalcogenide glasses and films.", "g_per_cm3": 5.73}, "thermal_conductivity": {"method": "Calculated by the harmonic theory of Allen and Feldman, in r²SCAN+rVV10 without spin, by our plane-wave PAW DFT code. That relaxed the cell's atoms again at its volume, to 0.003 eV/Å, and found its force constants by perturbation theory, at 300 eV and Γ. They were interpolated to 4×4×4 wavevectors. The long-ranged forces of the Born charges are left out in this cell, where the filled and empty levels at that k-point, which may be a defect's, lie within 0.5 eV, and the levels there are smeared by 0.05 eV. A mode's diffusivity sums its couplings to the others by the heat flux, and we gave that sum's delta function a Gaussian's standard deviation of 0.27 meV, which is four spacings of the lower half of the modes. The modes have Bose–Einstein statistics, and the structure is frozen at every temperature. Anharmonicity, the long free paths of sound waves, any electrons' heat and a film's interfaces are left out.", "known_error": "It usually reads low, and it failed its check on changes. For about 35 chalcogenide glasses and films at room temperature, it gave a median of about 0.75 of the measured value, and 0.6 to 1.15 for eight in ten. Most bulk selenides read about 0.7, as did Ge₂Sb₂Te₅, the best-measured film, while one laboratory's films and two Te-rich glasses mostly read high. It followed the changes among bulk Ge–Ga–Se glasses, but among like tellurides it did worse than assuming none. Other temperatures are unchecked, and many such glasses soften or crystallise below 600 K.", "at_300_k_w_per_m_k": 0.149, "along_x_y_and_z_at_300_k_w_per_m_k": [0.145, 0.152, 0.149], "by_temperature_w_per_m_k": {"100 K": 0.14, "150 K": 0.145, "200 K": 0.147, "250 K": 0.148, "300 K": 0.149, "400 K": 0.149, "500 K": 0.149, "600 K": 0.15}}, "notes_on_the_results": {"remarks": ["4 of the 6 melts showed Bragg peaks at first, and ended amorphous only when cooled again, faster."]}, "run_times": ["r²SCAN+rVV10 relaxation, perturbation theory and Allen–Feldman sums in our DFT code (100 atoms): 3,149 s on 16 vCPUs (AMD EPYC)."]}